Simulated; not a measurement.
{"formula": "SnS2", "space_group": "Fd-3m", "property": "point defect", "of": {"defect": "S vacancy"}, "method": {"name": "HSE06 supercell at one k-point, with the atoms held where r²SCAN left them after a search in PBEsol, and corrected for its size", "program": "VASP 6.6.1, with our DFT code for the band gap and the permittivities, and pydefect 0.10.1 for the correction", "known_error": "Seven anion vacancies' levels were 0.5 eV from measured ones on average."}, "notes": ["Charges from +2 to 0 were calculated, in a supercell of 48 atoms whose images lie 10.4 Å apart. There, at one mean-value k-point, away from Γ, VASP relaxed seven defect structures with PBEsol, and then, with r²SCAN, the best at each charge that the defect held. A relaxation stops, often at its first step in the second functional, once it is predicted to gain under 4 meV more in the first or 8 meV in the second, and that gain is counted. One that runs out of steps may have up to 50 meV left. The size correction (after Kumagai and Oba) uses a static permittivity of 12.6.", "VASP then ran HSE06 on four of the defect's structures and on the perfect cell, with the atoms held. Those are the states that were stable in r²SCAN or might become so, and the hybrid hasn't tested any other charge. The valence-band top is the perfect cell's highest level, moved by r²SCAN's step from its k-point to the true top, and the gap of 2.1 eV is HSE06's by our DFT code. These values leave out spin–orbit coupling, which hardly changes the ground state's gap.", "The remaining notes are on the crystal's structure and ground state.", "The gap in r²SCAN is typically 20 to 30% too narrow, by our tests."], "caution": "Some of these results are doubtful; see the notes after them.", "structure": {"origin_choice": 2, "cell": {"a": 10.44}, "sites": [["Sn", "16c", 0, 0, 0], ["S", "32e", 0.2469, 0.2469, 0.2469]], "relaxed_in": "r²SCAN", "starting_structure": "a calculated one from the Materials Project"}, "values": {"host_band_gap_eV": 2.08, "stable_charges": [2, 0], "further_charges_may_be_stable": true, "transition_levels": [{"charges": "+2/0", "above_valence_band_eV": 1.61, "below_conduction_band_eV": 0.46}]}, "ground_state": {"method": "r²SCAN", "program": "our DFT code", "energy_above_hull_meV_per_atom": 0, "magnetic_order": "none"}, "notes_on_the_results": {"notes": ["As the Fermi level rises through the gap, the defect's charge goes from +2 to 0. (+2/0) lies 1.61 eV above the valence-band top and 0.46 eV below the conduction-band bottom. It takes more than one electron at once, but there the charge +1 lies 0.09 eV higher, so near that a negative U isn't shown. No negative state was found to be stable in the gap.", "Counting from the valence-band top, the study from r²SCAN's energies, in the same gap, has (+2/+1) at 1.47 eV; (+1/0) unsettled at 1.67 eV. That study's energy at a charge of +1 isn't plain r²SCAN's, whose self-interaction tends to spread a carrier. The trapped electron's energy is taken from its orbital, as calculated in the same structure without that carrier. Not all of that study's levels are settled.", "At a charge of +2, its 3 nearest Sn (at first 2.58 Å away) move about 0.3 Å outwards. At a charge of 0, its 3 nearest Sn (at first 2.58 Å away) move by up to 0.4 Å outwards and 0.4 Å inwards.", "With self-interaction taken out, the study in r²SCAN traps an electron 0.60 eV from the conduction-band bottom, at a charge of +1. Methods can differ by half an eV or more on such a carrier, even on one structure.", "No run was made at a negative charge, since the search stops where PBEsol shows no level of the defect's own for more electrons, so such a state isn't ruled out.", "The study in r²SCAN has these doubts, which the hybrid hasn't tested. With the Fermi level at the valence-band top, Sn on S's site and a distant vacancy of Sn together cost 1.4 eV less, so there this vacancy may turn into such a pair.", "Another form of this crystal is 4 meV per atom lower, so this one may be unstable to a distortion that this supercell can't hold."]}, "run_times": {"this_property": ["Our DFT code, HSE06 single point (12 atoms, 3×3×3 k-mesh): 15 s on 16 vCPUs (AMD EPYC).", "Our DFT code, HSE06 single point with band energies (12 atoms, 3×3×3 k-mesh, bands at 1 k-point): 16 s on 16 vCPUs (AMD EPYC).", "Our DFT code, r²SCAN single point with band energies (12 atoms, 4×4×4 k-mesh, bands at 4 k-points): 7 s on 4 vCPUs (Intel Xeon 6975P-C).", "Our DFT code, r²SCAN DFPT Γ-point phonons, permittivity and Born charges with their ground state (12 atoms, 4×4×4 k-mesh, further k-points of its own for the field's response): 62 s on 4 vCPUs (Intel Xeon 6975P-C).", "pydefect, finite-size charge corrections, 12 runs: 2 to 4 s each on 4 vCPUs, summing to 30 s.", "Its runs, timed or not, include those on the perfect crystal, and the semilocal search for the defect's structures."]}}